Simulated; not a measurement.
{"formula": "GeO2", "space_group": "P4_2/mnm", "property": "point defect", "of": {"defect": "Si on Ge's site"}, "method": {"name": "r²SCAN supercell at one k-point, searched from several starting structures in PBEsol, relaxed in VASP, given its energies by single points in our DFT code, corrected for its size, and set against HSE06's band edges, with VASP's changes of energy in a larger supercell of 234 atoms", "program": "VASP 6.6.1 for the supercells' structures, with our DFT code for their energies, our DFT code for the band edges and the permittivity, and pydefect 0.10.1 for the correction", "known_error": "This sort of defect wasn't checked systematically, but donors' levels deeper than 0.1 eV were 0.4 eV from measured ones on average, and anion vacancies' 0.6 eV, and localised holes were up to 0.8 eV too deep; formation energies were 0.5 eV off for Schottky and Frenkel pairs, nearly all in halides, and a like calculation of neutral oxygen vacancies was 0.8 eV off; those tests had no larger supercell. All those tests but the oxygen vacancies' had VASP's energies for the supercells, and not our DFT code's. The cells weren't relaxed again in our DFT code, which would usually change the energies only slightly."}, "notes": ["Charges from +2 to −2 were calculated, in a supercell of 96 atoms whose images lie 10.5 Å apart. There, at one mean-value k-point, away from Γ, VASP relaxed 18 defect structures with PBEsol, and then, with r²SCAN, the best at each charge that the defect held. A relaxation stops, often at its first step in the second functional, once it is predicted to gain under 4 meV more in the first or 8 meV in the second, and that gain is counted. One that runs out of steps may have up to 50 meV left. The size correction (after Kumagai and Oba) uses a static permittivity of 10.4 to 14.1 by axis.", "O₂ is taken as no richer than at 1000 K and 1 bar, and all else is at 0 K.", "The remaining notes are on the crystal's structure and ground state.", "The gap in r²SCAN is typically 20 to 30% too narrow, by our tests."], "caution": "Some of these results are doubtful; see the notes after them.", "structure": {"cell": {"a": 4.411, "c": 2.87}, "sites": [["Ge", "2a", 0, 0, 0], ["O", "4f", 0.306, 0.306, 0]], "relaxed_in": "r²SCAN", "starting_structure": "a measured one from the Crystallography Open Database"}, "values": {"host_band_gap_eV": 3.73, "stable_charges": [1, 0], "transition_levels": [{"charges": "+1/0", "above_valence_band_eV": 0.23, "below_conduction_band_eV": 3.5}], "formation_energy_with_fermi_level_at_valence_band_top_eV": {"+1": 0.46, "0": 0.69}, "formation_energy_with_fermi_level_in_mid_gap_eV": 0.69, "growth_for_these_energies": {"favours_the_defect": "most", "chemical_potentials_from_elements_at_0_K_eV": {"Si": -3.61, "Ge": 0.0}, "in_equilibrium_with": ["solid SiO₂ from the Materials Project"]}, "unpaired_electrons": {"+1": 1, "0": 0}}, "ground_state": {"method": "r²SCAN", "program": "our DFT code", "energy_above_hull_meV_per_atom": 0, "magnetic_order": "none"}, "notes_on_the_results": {"notes": ["Aligned by the mean electrostatic potential, HSE06's valence-band top lies 0.93 eV below r²SCAN's, and its conduction-band bottom 0.32 eV above r²SCAN's, whose gap is 2.48 eV with the supercell's settings. Unless it is said below, a deep level stays put while those edges move, so its depth changes by that edge's shift.", "The formation energies and levels are from single points in our DFT code with r²SCAN, at the same k-point, on the structures that VASP relaxed: the perfect cell's and the defect's at charges of +2 and 0, and also as the trapped hole distorts it. The elements' energies are our DFT code's too, as the chemical potentials are. The structures, the spins, the orbitals that decide which states count, the changes in the larger supercell and the relaxation that follows a capture are VASP's. So are r²SCAN's own gap and band edges above.", "With r²SCAN, VASP also relaxed the states that are stable or nearly so in a larger supercell, of 234 atoms whose images lie 13.5 Å apart, and corrected them likewise. That changed their energies by −0.03 eV at +1 with the hole trapped and −0.02 eV at 0. The results include those changes, while the structures, the relaxation that follows a capture and any other state's energy are the first cell's. Counting from the valence-band top, the first cell alone gave (+1/0) at 0.22 eV.", "At the level (+1/0) the hole is localised on a single O (one with 2 Ge and 1 Si neighbours). Its energy is taken from the orbital that it empties, in the distorted cell with that orbital filled, since r²SCAN would spread it out, and moves with the valence-band top from r²SCAN to HSE06.", "At a charge of 0, it has 6 O at 1.79 to 1.84 Å, where Ge had 6 O at 1.88 to 1.91 Å. At a charge of +1 the defect has the localised hole. 56% of its orbital is on one O. The O's bond to Si, of 1.83 Å, lengthens by 0.08 Å, and its 2 bonds to Ge, of 1.90 Å, lengthen by 0.08 Å.", "The following capture's numbers are only for information, and aren't settled, since the carrier is loosely trapped, and in GaN such a one's emission came out 0.8 eV too low. At a charge of +1 the defect can capture an electron from the conduction-band bottom, which frees 3.50 eV. The atoms then move, by 1.2 amu^½ Å in mass-weighted distance, and give 0.78 eV to phonons, so the emission peaks at 2.73 eV. Of that relaxation, 0.33 eV is the correction for the cell's size, mostly for the ions' polarisation beyond it. The motion and its forces are only those within the cell. By the forces that set off that motion, the phonons' mean energy is 75 meV, and so the Huang–Rhys factor is 10. That makes the band 0.57 eV wide at half its height in the cold, and 0.60 eV at 300 K. The two states' parabolas cross 2.4 eV up, which is the classical barrier to capture without light. Any error in HSE06's gap passes into these energies.", "With the Fermi level at the valence-band top, the formation energy is 1.52 eV at a charge of +2. By these runs that charge is never stable, and in a larger cell the defect may not keep it.", "At a charge of +1 the hole is no deeper than so loose a carrier can come out too deep, so it may not be localised at all. In GaN, two holes that spread as far over their neighbours as this one still came out about 0.2 eV too deep in the larger supercell. An electron that might trap itself beside it wasn't sought. Only the nearest neighbours are listed, so longer bonds may be left out. HSE06 often makes so wide a gap too narrow, by a few tenths of an eV or, in the widest, by over 2 eV, so levels may lie further from one edge or both than is given, and one just inside the true gap may be missed. The edges' error also passes into the formation energies of charged states, and of those with a shallow or localised carrier."]}, "run_times": {"this_property": ["Our DFT code, r²SCAN single point, 5 runs: from 4 s (6 atoms, 160 k-points) to 53 s (96 atoms, 1 k-point) on 4 vCPUs, summing to 2.7 min.", "Our DFT code, HSE06 single point (6 atoms, 200 k-points): 10 s on 16 vCPUs (AMD EPYC).", "Our DFT code, r²SCAN single point with band energies, 2 runs (6 atoms, 490 k-points): 6 s (bands at 4 k-points) and 7 s (bands at 26 k-points) on 4 vCPUs.", "Our DFT code, r²SCAN DFPT Γ-point phonons, permittivity and Born charges with their ground state (6 atoms, 250 k-points, 250-point k-mesh for the density and further k-points of its own for the field's response): 24 s on 4 vCPUs (AMD EPYC).", "pydefect, finite-size charge corrections, 25 runs: 2 to 5 s each on 4 vCPUs (AMD EPYC), summing to 69 s.", "Its runs, timed or not, include those on the perfect crystal, and any on an element, but not those behind its hull of competing phases."]}}